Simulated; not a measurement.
{"formula": "Fe2HfSn", "space_group": "Fm-3m", "property": "orbital make-up of the electronic states", "method": {"name": "r²SCAN, with Löwdin's projections of the states", "program": "our DFT code", "known_error": "In our tests on 61 crystals, our DFT code and VASP agreed within 0.05 eV on a centre and 1 point on a share nine times in ten, but another choice of orbitals often changes a share by 10 to 60% of itself, and typically moves a centre by 0.1 eV, or by 0.3 for an early metal's d and 0.7 for a metal's p."}, "notes": ["Our DFT code projects the states on free atoms' orbitals, made orthogonal by Löwdin's method, and our own script averages over energy, so counts and shares are approximate.", "A shell's centre is the mean energy of the middle 80% of its filled states, over all its element's atoms, and its marks are the means around their 10% and 90% points. Its count includes its share of the bonds, so a formally empty shell has one too.", "Energies are from the Fermi level, and states are counted down to −12 eV, or −17 for Hf 5d, Sn 5s and Sn 5p. A shell may have gaps between its marks, so its centre is a mean and needn't be a level. Weight in a distant band can pull a mark far out, and the centre too.", "Densities of states are of both spins, and are converged to about 5%, except beside narrow peaks and in dips. Those at the Fermi level are averaged over about 0.1 eV, so beside a steep edge they take in its tail.", "The rest of the states lies in shells that aren't named, such as most elements' outer s, or in no orbital, as between the atoms. Most metals' empty p shells aren't projected on, so their neighbours' counts and shares take in part of that weight.", "These states are calculated without spin–orbit coupling, which would split Hf 5d and Sn 5p.", "The remaining notes are on the crystal's structure and ground state.", "r²SCAN puts the magnetic metals Cr, Fe and Co too low in energy beside many of their compounds, so one that has been made can seem unstable, most of all where that element is among its competing phases. r²SCAN puts grey tin, the reference for Sn, about 0.1 eV per atom too far below white tin, the metal (against the real difference in Mehl et al., arXiv:2010.07168). So a metal's formation energy can be about 0.1 eV too high for each Sn atom, as our fit to measured intermetallics also finds, with a wide scatter. That changes its energy above the hull only where elemental Sn is a competing phase.", "r²SCAN can give a metal moments that are too large, or that the real one lacks, and can choose the wrong order."], "caution": "The crystal's structure or ground state is in some doubt; see the notes after the results.", "values": {"filled_shells": {"Fe 3d": {"electrons_per_atom": 6.9, "centre_eV": -1.88, "lower_mark_eV": -3.6, "upper_mark_eV": -0.4}, "Hf 5d": {"electrons_per_atom": 3.4, "centre_eV": -2.25, "lower_mark_eV": -5.9, "upper_mark_eV": -0.5}, "Sn 5s": {"electrons_per_atom": 1.3, "centre_eV": -8.64, "lower_mark_eV": -9.8, "upper_mark_eV": -5.3}, "Sn 5p": {"electrons_per_atom": 3.1, "centre_eV": -3.75, "lower_mark_eV": -5.7, "upper_mark_eV": -1.4}}, "states_at_the_fermi_level_per_eV_per_atom": 0.56, "mean_states_per_eV_per_atom_in_ranges_from_the_fermi_level": {"−1.5 to 0 eV": 1.29, "−0.3 to 0 eV": 0.93, "0 to 0.3 eV": 0.5, "0 to 1.5 eV": 0.42}, "shares_at_the_fermi_level_percent": {"Fe 3d": 81, "Hf 5d": 9, "Sn 5p": 4, "the rest": 5}, "states_at_the_fermi_level_per_eV_per_atom_of_its_element": {"Fe 3d": 0.91, "Hf 5d": 0.21, "Sn 5s": 0.008, "Sn 5p": 0.092}}, "structure": {"cell": {"a": 6.3}, "sites": [["Fe", "8c", 0.25, 0.25, 0.25], ["Hf", "4a", 0, 0, 0], ["Sn", "4b", 0.5, 0.5, 0.5]], "relaxed_in": "r²SCAN", "starting_structure": "a calculated one from the Open Quantum Materials Database"}, "ground_state": {"method": "r²SCAN", "program": "our DFT code", "energy_above_hull_meV_per_atom": 111, "magnetic_order": "antiferromagnetic"}, "notes_on_the_results": {"notes": ["Within 1.5 eV of the Fermi level the density of states, per eV and atom and averaged over about 0.1 eV, is highest (1.78) at −1.35 eV. It stays above half of that from −1.53 to −1.23 eV, which reaches beyond those 1.5 eV. Within 1.5 eV of the Fermi level it is lowest (0.27) at +1.35 eV.", "The remaining notes are on the crystal's structure and ground state.", "In its magnetic order, a distortion strains the crystal by up to 1.2%, which is averaged out in the structure that is given."]}, "run_times": {"this_property": ["Our DFT code, r²SCAN single point with density of states (8 atoms, 384 k-points, 2,475-point k-mesh for the density of states, spin-polarised): 24 s on 16 vCPUs (AMD EPYC)."]}}